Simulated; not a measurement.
{"formula": "UAuGe", "space_group": "P6_3/mmc", "property": "Mössbauer parameters", "of": {"nucleus": "197Au"}, "method": {"name": "r²SCAN", "program": "our DFT code", "known_error": "Those of linear gold(I) were 11 to 38% too small, and those of square-planar gold(III) up to 1.9 mm/s off, most of all where the measured one is near zero. These runs use our DFT code's usual PAW data, as the ground state did."}, "notes": ["The hyperfine field rests on the calculated magnetic order, leaves out its orbital and dipolar parts, which can be as large, and isn't given as a value. It has hardly been tested at this nucleus, and may be several times off.", "Spin–orbit coupling is left out, which can move the gradients at and beside U and Au. In our tests it moved some heavy elements' by next to nothing, and Bi's in Bi₂Se₃ by over half.", "The gradients are those of the magnetic state, whose order, uneven filling of the orbitals or slight distortion can give a site a gradient or an asymmetry that the structure's symmetry forbids.", "The line was fitted to shifts from −1.47 to +2.45 mm/s, so one outside that range may be further off.", "The remaining notes are on the crystal's structure and ground state.", "A partly filled 5f shell has several states in r²SCAN, and a calculation can end in one that is up to 0.1 eV per atom above the lowest, with another gap and another ranking of the magnetic orders. In our tests, r²SCAN's volumes for metals with moments on uranium ran from 4% too small to 7% too large.", "DFT can miss strong correlation in the 5f bands of uranium, so the real states at the Fermi level may be quite different.", "r²SCAN can give a metal moments that are too large, or that the real one lacks, and can choose the wrong order."], "caution": "The crystal's structure or ground state is in some doubt; see the notes after the results.", "structure": {"cell": {"a": 4.408, "c": 15.803}, "sites": [["U", "2a", 0, 0, 0], ["U", "2b", 0, 0, 0.25], ["Au", "4f", "1/3", "2/3", 0.1407], ["Ge", "4f", "1/3", "2/3", 0.6119]], "relaxed_in": "r²SCAN", "starting_structure": "a measured one from the Crystallography Open Database"}, "values": {"sites": {"Au": {"isomer_shift_mm_per_s": null, "quadrupole_splitting_mm_per_s": 2.0, "Vzz_1e21_V_per_m2": 18.9, "asymmetry": 0.04, "Vzz_axis": "along c", "contact_hyperfine_field_T": null}}}, "ground_state": {"method": "r²SCAN", "program": "our DFT code", "energy_above_hull_meV_per_atom": 0, "magnetic_order": "antiferromagnetic"}, "repeats": [{"of": "a Mössbauer calculation", "report": ["Where the record gives no value, any figure that this repeat has for it isn't a value either.", "Mössbauer parameters of ¹⁹⁷Au, by VASP in r²SCAN, for the crystal at rest. Every atom is held where it was in our DFT code's calculation of the quadrupole splitting.", "Au: quadrupole splitting +1.98 mm/s, from Vzz = +18.6 along c and η = 0.05 (a coarser mesh of k-points changes it by 0.32 mm/s).", "The isomer shift isn't repeated, since VASP gives no density at a nucleus.", "Vzz is in 10²¹ V/m², and the splitting is for Q = +547 mb.", "Spin–orbit coupling is left out, which can move the gradients at and beside U and Au.", "The number of sites follows from the structure, which the repeat holds, so it isn't checked.", "In our repeats of about 150 crystals, VASP's gradients of over 10²¹ V/m² at Os to Hg differed in size from those of our DFT code by a median 19%, and were the larger four times in five."]}], "notes_on_the_results": {"notes": ["The parameters are for atoms at rest. Velocities are for the γ ray of 77.3 keV. The splitting has the sign of eQVzz, for the ground level's tabulated quadrupole moment Q of +547 mb (Stone, IAEA, INDC(NDS)-0833, 2021).", "At Au the isomer shift comes out as +4.41 mm/s.", "At Au the calculation gives a contact hyperfine field of size 10.1 T.", "The isomer shift is against a source in Pt, from the density at the nucleus by a straight line that is fitted to the measured shifts of 12 sites. It misses those by nearly a fifth of their range, so the shift isn't given as a value.", "The remaining notes are on the crystal's structure and ground state.", "Learned potentials relaxed some other structures of this formula and put them higher, and DFT didn't calculate them, so one may still be lower.", "The ground state's moments on uranium are the spins alone, without the orbital moments that spin–orbit coupling brings. The real moments on uranium, and their order, may be quite different, and in many such metals they vanish.", "In its magnetic order, a distortion strains the crystal by up to 0.2% and shifts atoms by up to 0.02 Å, which is averaged out in the structure that is given."]}, "run_times": {"this_property": ["Our DFT code, r²SCAN single point with electric field gradients (24 atoms, 360 k-points, spin-polarised): 3.6 min on 16 vCPUs (Intel Xeon).", "Our DFT code, r²SCAN single point with electric field gradients on a coarser k-mesh as a check (24 atoms, 180 k-points, spin-polarised): 4.5 min on 16 vCPUs (Intel Xeon).", "Together these used 2.2 vCPU-hours."]}}